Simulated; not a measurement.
{"formula": "Ca4Zn", "space_group": "P-42_1c", "property": "relaxed structure and formation energy", "method": {"name": "r²SCAN", "program": "dft", "known_error": "On alloys and other crystals with few anions or none in our tests, it missed measured formation enthalpies by 0.05 eV per atom and volumes by 1.5% on average. Its competing phases and elements may have used any of our builds. Put on one zero, their energies agreed within 0.13 meV per atom in nine of ten, but about one magnetic run in fifty ended in another state."}, "notes": ["A learned potential took the relaxation's first steps, and DFT finished it. No distortion of lower symmetry was looked for, except any that an order of spins or orbitals brings, so the crystal may be unstable against one.", "The hull is built from a list of measured and predicted phases of these elements, in the same method. Most of those were relaxed by a learned potential and then loosely by DFT, which in a few left the potential's cell as it was.", "The states at the Fermi level are averaged over about 0.1 eV.", "The formation energy is relative to fcc Ca and hcp Zn."], "values": {"formation_energy_eV_per_atom": -0.066, "energy_above_hull_meV_per_atom": 37, "cohesive_energy_eV_per_atom": 2.03, "band_gap_eV": 0.0, "states_at_fermi_level_per_eV_per_atom": 0.77, "unenhanced_sommerfeld_coefficient_mJ_per_K2_per_mol_of_atoms": 1.82, "density_g_per_cm3": 2.09, "volume_Å3_per_atom": 35.88, "magnetic_order": "none", "dimensions_of_bonding": 3, "is_polar": false, "nearest_neighbours_Å": {"Ca–Zn": 3.14}, "neighbours": {"Ca": "2 Zn at 3.14 and 3.30 Å (146° apart) and 9 Ca at 3.72 to 3.94 Å", "Zn": "8 Ca (4 at 3.14 and 4 at 3.30 Å) [triangular dodecahedron]"}, "lowest_mixture_of_other_formulas": [{"formula": "Ca2Zn", "space_group": "I4/mmm", "share_of_atoms": 0.6, "formation_energy_eV_per_atom": -0.171, "structure_is_by_analogy": true}, {"formula": "Ca", "share_of_atoms": 0.4}], "energy_above_that_mixture_meV_per_atom": 37}, "structure": {"cell": {"a": 6.95, "c": 7.428}, "sites": [["Ca", "8e", 0.1541, 0.267, 0.338], ["Zn", "2a", 0, 0, 0]], "relaxed_in": "r²SCAN", "before_relaxation": {"source": "a calculated one from the Alexandria database", "space_group": "P-42_1c", "cell": {"a": 6.923, "c": 7.454}, "sites": [["Ca", "8e", 0.152, 0.2649, 0.3384], ["Zn", "2a", 0, 0, 0]]}}, "notes_on_the_results": {"notes": ["Another structure of this formula, one from Alexandria in space group I4/mmm, lies 27 meV per atom below the crystal. That structure has a formation energy of −0.093 eV per atom and 35.4 Å³ per atom, and is listed with 5 atoms in its primitive cell. On its own mesh of k-points, that structure's gap is zero in r²SCAN.", "No lower state came from starting with parallel or opposed spins."]}, "run_times": {"relaxation_and_ground_state": ["The learned potential PET-MAD, first guess at the structure, which DFT may not use (10 atoms): 8 s on 4 vCPUs (AMD EPYC).", "r²SCAN single point, 7 runs (10 atoms): from 9 s (5×5×5 k-mesh, light settings) to 2.2 min (5×5×5 k-mesh, spin-polarised, light settings) on 4 vCPUs, summing to 7.1 min.", "r²SCAN single point, 3 runs (10 atoms, 5×5×5 k-mesh, spin-polarised, light settings): 29 to 87 s each on 16 vCPUs (Intel Xeon), summing to 2.6 min.", "r²SCAN relaxation, 2 runs (10 atoms): 17 s (108 k-points, 5 steps) and 17 s (250 k-points, 4 steps) on 16 vCPUs (Intel Xeon).", "r²SCAN single point with band energies (10 atoms, 128 k-points, bands at 88 k-points): 28 s on 16 vCPUs (Intel Xeon).", "Together these used 87 vCPU-minutes."]}}